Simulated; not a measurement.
{"stack_from_the_bottom_up": "NiAl(110) | 7 atomic planes of N-terminated rock-salt TaN(111) | NiAl(110)", "subject": "The electrical resistance and the adhesion of a thin crystalline layer between two conductors, as at the floor of a via in a chip's wiring.", "series": ["Conductors on both sides of 7 atomic planes of N-terminated rock-salt TaN(111) (what changes is the conductor, and with it the match of the lattices)", "Liners between two crystals of NiAl(110) (what changes is the liner, which is one sheet, a film of about 1 nm, or a few such films)"], "method": {"structure": "Plane-wave PAW r²SCAN in our DFT code, at 0 K, with a smooth cutoff centred on 510 eV and no spin–orbit coupling. The slab has 229 atoms and 93 Å², with vacuum beyond it and a dipole correction. Its crystals share one plane lattice, at which each bulk was relaxed along the normal. Each lead's outer planes keep that bulk's spacing, and the upper ones move as one block. The rest was relaxed with 10 k-points in the plane and 0.2 eV of Gaussian smearing, without spin.", "search": "The search had two stages. In the first, the learned potentials PET-MAD-XS and PET-MAD tried 1,215 relaxations and short anneals. Those varied each crystal's translation and twin, and the number of each lead's atoms at its face (by whole formula units), which come from or go to its bulk. They kept only unmixed forms whose crystals stayed near their sites beneath their outermost atoms, of which r²SCAN relaxed 7. But this face of TaN can rebuild, so in the second stage it relaxed 11 starts that were made by a fixed rule. Under a perfect face of the conductor, one Ta atom of the outer plane, or about a third, two thirds or all of them, were lifted 1.9 Å, through the N plane. In another start that N plane was slipped sideways. Each was done at both of the film's faces. One more Ta was lifted in the first stage's lowest form, and in the second's for as long as that gained. A face that then had several out was tried with one fewer and with none. A slip that ended low was tried with the first stage's other counts of atoms too. On the relaxations' k-points the second stage's lowest ended 0.17 J/m² (13% of the least work that is given) under the first's, and the lowest on finer k-points is given. Each of those starts had one translation and twin, so a lower form may well exist, and no barrier to rebuilding was calculated. The quoted tests of the search, the relaxed depth and the occupations don't cover a rebuilt form such as this one. The faces' cuts, their orientation and the repeat were chosen, and no deeper mixing or reaction was tried.", "resistance": "Landauer transmission at zero bias between two semi-infinite perfect crystals, from plane-wave PAW DFT in our DFT code, in r²SCAN, PBEsol and LAK (the meta-GGA of Lebeda, Aschebrock and Kümmel), all on one structure. The junction's potential comes from a slab of 389 atoms, with about 15 Å or more of each crystal, k-points that span 38 Å or more, a Gaussian smearing of 0.1 eV and no search for lower electronic states. Each crystal's potential comes from a bulk run of its own. The plane waves fade out smoothly around 510 eV in r²SCAN, 480 eV in PBEsol and 570 eV in LAK. The conductance per area, G, is averaged over the electrons' energies at 300 K, with the atoms at rest, and is summed over 50 inequivalent k-points in r²SCAN, on a fixed mesh of 12×8. With G₁ and G₂ the perfect crystals' ballistic conductances, the specific resistance is 1/G − (1/G₁ + 1/G₂)/2, a formula that takes the arriving electrons' directions to be randomised. 1 fΩ m² is 10⁻¹⁵ Ω m².", "adhesion": "The work of adhesion parts two materials. A bare lead is left with a perfect, pure face, for which any atoms come from or go to its bulk, and a film stays on its other side. The film's lower face was relaxed bare both from its form in the stack and with its outer three planes put back on their sites. The first ended 0.19 J/m² (15% of that work) higher, and the second is used. The film's upper face was relaxed bare both from its form in the stack and with its outer three planes put back on their sites. The first ended 0.22 J/m² (17% of that work) higher, and the second is used. Each half keeps the stack's plane lattice, and was shaken and relaxed by r²SCAN, with no search for reconstructions. The energies are single points with 20 k-points and 0.15 eV of smearing, extrapolated to none, each with a search for lower electronic states, which tries other magnetic orders in r²SCAN only. PBEsol and RPBE use r²SCAN's structures, scaled evenly to their own mean volume of the two leads."}, "checks_and_errors": {"resistance": "This method missed its lab check. On sharp joins of 27 pairs of elemental metals, the main method differed from the resistances measured in cold, mostly sputtered multilayers by a factor of 1.8 on average, with 16 too high, and several off by over threefold. A magnet counted by a quarter of the sum of its two spins' resistances. Without the 4 pairs that mix most in those samples the mean factor was 1.6. Where two pairs' measurements differ by over 75%, it ordered them rightly 83% of the time. Through a layer of h-BN it was many orders of magnitude under the one measurement, whose transferred sheet may not have been in clean contact. We found no usable measurement for a conducting liner, a residue or a compound's join. As a second code, SIESTA with TBtrans repeated 88 of our smaller junctions in PBEsol, on the same structures and by the same formula. Of those, 53 had a liner or residue, and 81 were drawn at random. It gave no result on 2 more. It hadn't finished 2 more. Our DFT code's whole resistance differed from SIESTA's by a median 1.9%, and by at most 17%.", "adhesion": "Works of adhesion missed our lab check, on 12 similar pairs, nearly all with Cu. Clean cells at 0 K differed from the measurements, most of which were made hot, by 99% of their size on average (10 too high).", "our_tests_of_these_stacks": "In 12 stacks, longer leads with refined k-points moved the resistance by under 4%, but by 9% through graphene. In eight, denser k-points moved the work by under 1%. Relaxing 4 Å more of each lead moved the work by up to 3%, and the resistance by up to 4% in six joins and by 5, 9 and 21% through three crystalline films. In 11 such stacks drawn at random, a search of twice the effort from another seed found a form over 0.01 J/m² lower once, by 0.08 J/m². The match matters more: Mo(001) | TiN(001) | Mo(001) had about three times the resistance and twice the adhesion with Mo[100] along TiN[110], atom for atom, as with their cube axes aligned, at 8:9 cells. ", "limits": "The film has no vacancies or grain boundaries, and its atoms are at rest, so it lacks a real film's own resistivity, and its resistance needn't rise with its thickness. A real liner is often amorphous, off its formula or oxidised. A small repeat has no widely spaced misfit dislocations, and fixes the crystals' orientation and strain. Against most of our conductors the main method rebuilds this face of TaN, which can raise the resistance severalfold or more, while PBEsol often prefers it whole. A real interface needn't reach its lowest form, so the values are only a rough guide to one."}, "layers_in_r²SCAN": {"lower NiAl": {"crystal": "CsCl type", "surface_cells": 8, "principal_strains_in_the_plane_percent": [0.9, -1.2], "strain_along_the_normal_percent": 0.3}, "TaN": {"crystal": "rock salt", "surface_cells": 11, "principal_strains_in_the_plane_percent": [2.4, -1.9], "height_from_its_lowest_atom_to_its_highest_A": 9.04, "mean_and_largest_distance_of_an_atom_from_its_crystal's_site_A": [0.27, 2.02], "least_angle_between_its_closest_rows_of_metal_atoms_and_those_of_the_crystal_below_deg": 8}, "upper NiAl": {"crystal": "CsCl type", "surface_cells": 8, "principal_strains_in_the_plane_percent": [0.9, -1.2], "strain_along_the_normal_percent": 0.3, "least_angle_between_its_closest_rows_of_metal_atoms_and_those_of_the_crystal_below_deg": 8}, "atoms_added_to_the_lower_and_the_upper_lead's_perfect_face": [-4, -4]}, "resistance": {"by_method": {"r²SCAN": {"specific_resistance_fOhm_m2": 6.53, "conductance_per_fOhm_m2": 0.1333, "perfect_crystal's_ballistic_conductance_per_fOhm_m2": 1.03, "percent_of_channels_reflected": 87.0, "change_in_the_resistance_on_every_other_k_point_percent": -0.3}, "PBEsol": {"specific_resistance_fOhm_m2": 5.86, "conductance_per_fOhm_m2": 0.1465, "perfect_crystal's_ballistic_conductance_per_fOhm_m2": 1.03, "percent_of_channels_reflected": 85.8, "change_in_the_resistance_on_every_other_k_point_percent": -0.3}, "LAK": {"specific_resistance_fOhm_m2": 6.87, "conductance_per_fOhm_m2": 0.1276, "perfect_crystal's_ballistic_conductance_per_fOhm_m2": 1.03, "percent_of_channels_reflected": 87.6, "change_in_the_resistance_on_every_other_k_point_percent": -0.3}}, "range_across_methods_as_percent_of_their_mean": 15.7, "what_it_adds_to_a_via_of_10_by_10_nm_in_r²SCAN_ohm": 65.3}, "adhesion": {"lower NiAl | TaN": {"work_of_adhesion_J_m2": {"r²SCAN": 1.31, "PBEsol": 1.61, "RPBE": 0.74}, "work_functions_of_the_parted_faces_in_r²SCAN_eV": {"lower half": 4.85, "upper half": 5.29}}, "TaN | upper NiAl": {"work_of_adhesion_J_m2": {"r²SCAN": 1.33, "PBEsol": 1.58, "RPBE": 0.75}, "work_functions_of_the_parted_faces_in_r²SCAN_eV": {"lower half": 5.3, "upper half": 4.85}}}, "other_low_forms": [{"r²SCAN_energy_over_the_given_form_J_m2": 0.172, "PBEsol_single_point_energy_over_the_given_form_J_m2": 0.088, "RPBE_single_point_energy_over_the_given_form_J_m2": 0.104, "r²SCAN_specific_resistance_fOhm_m2": 6.97, "notes": ["It's the lowest relaxed form whose crystals are whole, and rebuilt ones that aren't listed may lie under it."]}, {"r²SCAN_energy_over_the_given_form_J_m2": 0.177, "r²SCAN_specific_resistance_fOhm_m2": 6.92, "notes": ["Its crystals are whole."]}], "with_copper_for_comparison": {"Cu(111) | 7 atomic planes of N-terminated rock-salt TaN(111) | Cu(111)": {"specific_resistance_fOhm_m2": {"r²SCAN": 22.6, "PBEsol": 15.2, "LAK": 30.4}, "least_work_of_adhesion_J_m2": {"r²SCAN": 1.38, "PBEsol": 1.23, "RPBE": 0.7}, "notes": ["Its TaN's face is rebuilt, and its lowest whole form has 5.77 fΩ m² in r²SCAN.", "In r²SCAN a form that is only 0.026 J/m² higher has 0.23 times this resistance, so the value hangs on which of them forms.", "In r²SCAN its transmission changes by a factor of 1.6 within 0.1 eV of the Fermi level, so its resistance may be sensitive to the smearing and the functional."]}}, "bonds_and_charges_in_r²SCAN": {"lower NiAl | TaN": {"spacing_of_the_two_first_layers_A": 1.55, "their_ranges_of_heights_A": [0.4, 1.05], "pairs_of_the_two_materials": {"Al-N": {"shortest_A": 1.88, "within_2.3_A": {"per_nm2": 9.7, "mean_A": 1.98}}, "Al-Ta": {"shortest_A": 2.8, "within_3.19_A": {"per_nm2": 10.8, "mean_A": 3.0}}, "Ni-N": {"shortest_A": 1.9, "within_2.41_A": {"per_nm2": 7.6, "mean_A": 2.02}}, "Ni-Ta": {"shortest_A": 2.57, "within_3.3_A": {"per_nm2": 11.9, "mean_A": 2.91}}}, "atoms_at_the_interface": {"lower NiAl": {"Ni": {"atoms": 6, "mean_bader_charge_e": -1.08}, "Al": {"atoms": 6, "mean_bader_charge_e": 2.08}}, "TaN": {"N": {"atoms": 11, "mean_bader_charge_e": -1.78}, "Ta": {"atoms": 1, "mean_bader_charge_e": 1.95}}}}, "TaN | upper NiAl": {"spacing_of_the_two_first_layers_A": 1.59, "their_ranges_of_heights_A": [1.14, 0.5], "pairs_of_the_two_materials": {"N-Al": {"shortest_A": 1.86, "within_2.3_A": {"per_nm2": 9.7, "mean_A": 2.01}}, "N-Ni": {"shortest_A": 1.93, "within_2.41_A": {"per_nm2": 6.5, "mean_A": 1.98}}, "Ta-Al": {"shortest_A": 2.88, "within_3.19_A": {"per_nm2": 11.9, "mean_A": 3.01}}, "Ta-Ni": {"shortest_A": 2.53, "within_3.3_A": {"per_nm2": 9.7, "mean_A": 2.86}}}, "atoms_at_the_interface": {"TaN": {"Ta": {"atoms": 1, "mean_bader_charge_e": 2.03}, "N": {"atoms": 11, "mean_bader_charge_e": -1.78}}, "upper NiAl": {"Ni": {"atoms": 6, "mean_bader_charge_e": -1.17}, "Al": {"atoms": 6, "mean_bader_charge_e": 2.07}}}}, "the leads' deeper relaxed planes": {"lower NiAl": {"Ni": {"atoms": 16, "mean_bader_charge_e": -1.94}, "Al": {"atoms": 16, "mean_bader_charge_e": 1.91}}, "upper NiAl": {"Ni": {"atoms": 16, "mean_bader_charge_e": -1.92}, "Al": {"atoms": 16, "mean_bader_charge_e": 1.91}}}, "net_bader_charge_e_per_nm2": {"lower NiAl": 5.9, "TaN": -11.6, "upper NiAl": 5.7}}, "notes": ["At the TaN's face with the lower NiAl, 1 of the outer plane's 11 Ta atoms in a repeat lies 2.0 Å out from its site, beyond the outer N plane's mean height.", "At the TaN's face with the upper NiAl, 1 of the outer plane's 11 Ta atoms in a repeat lies 2.0 Å out from its site, beyond the outer N plane's mean height.", "The TaN is partly rebuilt, with its atoms 0.3 Å from its crystal's sites on average, and up to 2.0 Å.", "Its work is counted to the lower of two forms of the bare TaN, rebuilt or as cut, and so needn't be that of a quick cleavage. No cut within the TaN was tried, and one may be weaker.", "The TaN's first layer, whose spacing and charges are given, takes in any Ta that lies as far out as some of its N."], "structure": {"about": "The relaxed slab. Its first 32 atoms and its next 32 are perfect crystal, which the lower and the upper lead continue.", "cell_A": [[8.1417, 0.0, 0.0], [0.1958, 11.368, 0.0], [0.0, 0.0, 40.0]], "atoms_A": [["Al", 3.051, 5.228, 8.53], ["Al", 7.122, 5.228, 8.53], ["Al", 3.002, 2.386, 8.53], ["Al", 7.073, 2.386, 8.53], ["Al", 3.149, 10.912, 8.53], ["Al", 7.22, 10.912, 8.53], ["Al", 3.1, 8.07, 8.53], ["Al", 7.171, 8.07, 8.53], ["Ni", 1.04, 6.649, 8.53], ["Ni", 5.111, 6.649, 8.53], ["Ni", 0.991, 3.807, 8.53], ["Ni", 5.062, 3.807, 8.53], ["Ni", 0.942, 0.965, 8.53], ["Ni", 5.013, 0.965, 8.53], ["Ni", 1.089, 9.491, 8.53], ["Ni", 5.16, 9.491, 8.53], ["Al", 1.015, 5.228, 6.5], ["Al", 5.086, 5.228, 6.5], ["Al", 0.966, 2.386, 6.5], ["Al", 5.037, 2.386, 6.5], ["Al", 1.113, 10.912, 6.5], ["Al", 5.184, 10.912, 6.5], ["Al", 1.064, 8.07, 6.5], ["Al", 5.135, 8.07, 6.5], ["Ni", 7.146, 6.649, 6.5], ["Ni", 3.075, 6.649, 6.5], ["Ni", 7.097, 3.807, 6.5], ["Ni", 3.026, 3.807, 6.5], ["Ni", 7.048, 0.965, 6.5], ["Ni", 2.977, 0.965, 6.5], ["Ni", 7.195, 9.491, 6.5], ["Ni", 3.124, 9.491, 6.5], ["Ni", 0.421, 3.047, 31.086], ["Ni", 4.492, 3.047, 31.086], ["Ni", 0.47, 5.889, 31.086], ["Ni", 4.541, 5.889, 31.086], ["Ni", 0.519, 8.731, 31.086], ["Ni", 4.59, 8.731, 31.086], ["Ni", 0.372, 0.206, 31.086], ["Ni", 4.443, 0.206, 31.086], ["Al", 6.552, 4.468, 31.086], ["Al", 2.481, 4.468, 31.086], ["Al", 6.601, 7.31, 31.086], ["Al", 2.53, 7.31, 31.086], ["Al", 6.65, 10.152, 31.086], ["Al", 2.579, 10.152, 31.086], ["Al", 6.503, 1.627, 31.086], ["Al", 2.432, 1.627, 31.086], ["Ni", 6.527, 3.047, 33.116], ["Ni", 2.457, 3.047, 33.116], ["Ni", 6.576, 5.889, 33.116], ["Ni", 2.506, 5.889, 33.116], ["Ni", 6.625, 8.731, 33.116], ["Ni", 2.554, 8.731, 33.116], ["Ni", 6.478, 0.206, 33.116], ["Ni", 2.408, 0.206, 33.116], ["Al", 4.516, 4.468, 33.116], ["Al", 0.446, 4.468, 33.116], ["Al", 4.565, 7.31, 33.116], ["Al", 0.495, 7.31, 33.116], ["Al", 4.614, 10.152, 33.116], ["Al", 0.544, 10.152, 33.116], ["Al", 4.468, 1.627, 33.116], ["Al", 0.397, 1.627, 33.116], ["N", 1.294, 3.104, 16.124], ["N", 6.012, 4.271, 16.125], ["N", 3.338, 5.246, 15.957], ["N", 0.456, 6.625, 15.944], ["N", 5.52, 7.062, 16.073], ["N", 2.576, 8.393, 16.101], ["N", 7.889, 9.304, 16.34], ["N", 4.812, 10.55, 16.301], ["N", 1.735, 0.059, 16.222], ["N", 6.783, 1.316, 16.315], ["N", 4.015, 2.115, 16.172], ["Ta", 2.31, 1.815, 17.395], ["Ta", 7.617, 3.146, 16.967], ["Ta", 4.328, 3.859, 17.379], ["Ta", 1.434, 4.99, 15.294], ["Ta", 7.059, 5.87, 16.975], ["Ta", 3.698, 6.916, 17.353], ["Ta", 0.979, 8.062, 17.5], ["Ta", 5.975, 8.924, 16.782], ["Ta", 3.058, 9.974, 17.358], ["Ta", 8.179, 11.233, 17.02], ["Ta", 5.184, 0.821, 17.465], ["N", 2.619, 3.581, 18.522], ["N", 7.835, 4.546, 18.541], ["N", 5.114, 5.63, 18.434], ["N", 2.002, 6.477, 18.506], ["N", 7.218, 7.579, 18.476], ["N", 4.524, 8.701, 18.383], ["N", 1.31, 9.933, 18.576], ["N", 6.616, 10.656, 18.388], ["N", 3.396, 0.397, 18.627], ["N", 0.375, 1.518, 18.394], ["N", 5.609, 2.592, 18.652], ["Ta", 3.752, 2.177, 19.908], ["Ta", 0.966, 3.219, 19.785], ["Ta", 6.114, 4.349, 19.865], ["Ta", 3.225, 5.225, 19.671], ["Ta", 0.361, 6.201, 19.777], ["Ta", 5.511, 7.305, 19.797], ["Ta", 2.608, 8.338, 19.669], ["Ta", 7.72, 9.433, 19.726], ["Ta", 4.921, 10.579, 19.812], ["Ta", 1.601, 0.282, 19.869], ["Ta", 6.871, 1.055, 19.783], ["N", 4.347, 3.86, 21.076], ["N", 1.527, 4.968, 21.067], ["N", 6.841, 5.887, 21.019], ["N", 3.552, 6.826, 21.064], ["N", 0.851, 7.962, 20.981], ["N", 6.077, 9.204, 21.054], ["N", 3.071, 10.147, 20.94], ["N", 8.088, 11.101, 21.119], ["N", 5.139, 0.798, 21.209], ["N", 2.499, 1.465, 21.439], ["N", 7.323, 2.892, 20.965], ["Ta", 5.762, 2.535, 22.306], ["Ta", 2.522, 3.483, 22.224], ["Ta", 7.913, 4.583, 24.33], ["Ta", 5.051, 5.627, 22.144], ["Ta", 2.048, 6.531, 22.663], ["Ta", 7.103, 7.596, 22.135], ["Ta", 4.269, 8.611, 22.01], ["Ta", 1.356, 9.729, 22.083], ["Ta", 6.603, 10.752, 22.752], ["Ta", 3.413, 0.542, 22.997], ["Ta", 0.479, 1.553, 22.124], ["N", 6.082, 4.281, 23.629], ["N", 3.31, 5.15, 23.423], ["N", 0.159, 6.366, 23.442], ["N", 5.384, 7.348, 23.319], ["N", 2.527, 8.414, 23.193], ["N", 7.842, 9.277, 23.364], ["N", 4.721, 10.266, 23.221], ["N", 1.501, 0.015, 23.434], ["N", 6.924, 1.228, 23.445], ["N", 3.977, 2.447, 23.499], ["N", 0.876, 3.092, 23.558], ["Ni", 5.393, 8.065, 14.432], ["Ni", 6.932, 3.841, 14.481], ["Ni", 7.083, 0.975, 14.472], ["Ni", 2.982, 0.981, 14.55], ["Ni", 7.428, 9.639, 14.532], ["Ni", 3.149, 9.331, 14.456], ["Al", 4.93, 5.551, 14.815], ["Al", 0.899, 2.387, 14.419], ["Al", 5.015, 2.376, 14.578], ["Al", 1.251, 10.941, 14.459], ["Al", 5.238, 10.708, 14.478], ["Al", 1.106, 7.959, 14.669], ["Ni", 1.079, 6.661, 12.61], ["Ni", 5.078, 6.556, 12.519], ["Ni", 0.963, 4.065, 12.843], ["Ni", 5.047, 3.893, 12.657], ["Ni", 0.947, 0.971, 12.541], ["Ni", 4.995, 0.984, 12.648], ["Ni", 1.106, 9.368, 12.626], ["Ni", 5.11, 9.414, 12.481], ["Al", 3.033, 5.232, 12.607], ["Al", 7.115, 5.309, 12.625], ["Al", 2.976, 2.464, 12.618], ["Al", 7.068, 2.434, 12.53], ["Al", 3.165, 10.899, 12.557], ["Al", 7.223, 10.904, 12.512], ["Al", 3.154, 7.977, 12.586], ["Al", 7.133, 8.058, 12.668], ["Ni", 3.071, 6.624, 10.54], ["Ni", 7.149, 6.652, 10.588], ["Ni", 3.057, 3.813, 10.551], ["Ni", 7.094, 3.829, 10.547], ["Ni", 2.964, 0.998, 10.579], ["Ni", 7.065, 0.986, 10.539], ["Ni", 3.11, 9.47, 10.546], ["Ni", 7.183, 9.466, 10.554], ["Al", 5.092, 5.212, 10.531], ["Al", 1.015, 5.221, 10.577], ["Al", 5.037, 2.394, 10.584], ["Al", 0.975, 2.436, 10.583], ["Al", 5.177, 10.926, 10.554], ["Al", 1.117, 10.892, 10.559], ["Al", 5.133, 8.047, 10.521], ["Al", 1.06, 8.053, 10.561], ["Ni", 4.297, 1.583, 25.194], ["Ni", 2.722, 5.896, 25.14], ["Ni", 2.593, 8.598, 25.133], ["Ni", 6.783, 8.924, 25.119], ["Ni", 2.303, 0.118, 25.234], ["Ni", 6.605, 0.258, 25.142], ["Al", 4.458, 4.04, 24.739], ["Al", 0.556, 7.251, 25.113], ["Al", 4.722, 7.299, 25.061], ["Al", 0.618, 10.162, 24.966], ["Al", 4.667, 10.275, 25.128], ["Al", 0.422, 1.771, 24.996], ["Ni", 0.362, 3.055, 26.996], ["Ni", 4.482, 3.154, 27.09], ["Ni", 0.442, 5.653, 26.8], ["Ni", 4.554, 5.837, 26.989], ["Ni", 0.546, 8.754, 27.01], ["Ni", 4.667, 8.694, 26.966], ["Ni", 0.374, 0.308, 26.985], ["Ni", 4.416, 0.222, 27.145], ["Al", 6.523, 4.458, 26.981], ["Al", 2.46, 4.429, 27.003], ["Al", 6.67, 7.26, 26.984], ["Al", 2.523, 7.249, 27.095], ["Al", 6.675, 10.201, 27.099], ["Al", 2.6, 10.091, 27.111], ["Al", 6.405, 1.704, 27.0], ["Al", 2.475, 1.689, 27.0], ["Ni", 6.523, 3.062, 29.051], ["Ni", 2.451, 3.065, 29.044], ["Ni", 6.559, 5.883, 29.033], ["Ni", 2.504, 5.874, 29.09], ["Ni", 6.639, 8.702, 29.04], ["Ni", 2.514, 8.691, 29.092], ["Ni", 6.488, 0.239, 29.073], ["Ni", 2.399, 0.224, 29.058], ["Al", 4.513, 4.487, 29.084], ["Al", 0.435, 4.476, 29.043], ["Al", 4.57, 7.305, 29.039], ["Al", 0.482, 7.269, 29.015], ["Al", 4.616, 10.13, 29.074], ["Al", 0.541, 10.166, 29.055], ["Al", 4.46, 1.646, 29.087], ["Al", 0.394, 1.647, 29.048]]}, "run_times": ["r²SCAN relaxation of a bulk crystal, in our DFT code, 2 runs (2 atoms): 6 to 10 s each on 8 vCPUs (AMD EPYC).", "r²SCAN relaxation of the bulk crystals on their common plane lattice, in our DFT code (2 atoms): 89 s on 16 vCPUs (AMD EPYC).", "search for the stack's forms with the learned potentials PET-MAD-XS and PET-MAD, 4 runs (229 atoms): 1,202 to 3,867 s each on 16 vCPUs (AMD EPYC, Intel Xeon).", "r²SCAN relaxation of the stack, in our DFT code, 7 runs (227 to 233 atoms): 68 to 99 s each on one H200.", "r²SCAN single point of a strained bulk crystal, in our DFT code (2 atoms): 59 s on 16 vCPUs (AMD EPYC).", "r²SCAN relaxation of the stack, in our DFT code, 11 runs (229 to 237 atoms): 75 to 291 s each on one H100.", "r²SCAN single point, in our DFT code, 3 runs (153 to 229 atoms): 93 to 149 s each on one H100.", "r²SCAN single point, in our DFT code, 2 runs (229 atoms): 147 to 149 s each on one H200.", "r²SCAN relaxation of one of the parted halves, in our DFT code, 6 runs (80 to 153 atoms): 11 to 80 s each on one H100.", "r²SCAN single point, in our DFT code, 2 runs (80 atoms): 733 to 1,557 s each on 16 vCPUs (AMD EPYC, Intel Xeon).", "PBEsol relaxation of a bulk crystal, in our DFT code (2 atoms): 7 s on 16 vCPUs (AMD EPYC).", "PBEsol single point, in our DFT code, 2 runs (80 atoms): 340 to 757 s each on 16 vCPUs (AMD EPYC, Intel Xeon Platinum 8488C).", "RPBE relaxation of a bulk crystal, in our DFT code (2 atoms): 10 s on 16 vCPUs (AMD EPYC).", "RPBE single point, in our DFT code, 2 runs (80 atoms): 303 to 728 s each on 16 vCPUs (AMD EPYC, Intel Xeon).", "PBEsol single point, in our DFT code, 3 runs (153 to 229 atoms): 52 to 71 s each on one H100.", "RPBE single point, in our DFT code, 3 runs (153 to 229 atoms): 57 to 74 s each on one H100.", "PBEsol single point of a strained bulk crystal, in our DFT code (2 atoms): 58 s on 16 vCPUs (AMD EPYC).", "RPBE single point of a strained bulk crystal, in our DFT code (2 atoms): 46 s on 16 vCPUs (AMD EPYC).", "r²SCAN transmission in our DFT code (389 atoms): 239 s on one H100.", "PBEsol transmission in our DFT code (389 atoms): 216 s on one H100.", "LAK transmission in our DFT code (389 atoms): 249 s on one H100.", "r²SCAN transmission in our DFT code, 2 runs (389 atoms): 213 to 226 s each on one H200.", "PBEsol single point, in our DFT code (229 atoms): 75 s on one H200.", "RPBE single point, in our DFT code (229 atoms): 73 s on one H200."]}